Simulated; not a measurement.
{"formula": "Sc3Mn2Ga6", "space_group": "Pnma", "property": "altermagnetism and spin splitting", "method": {"name": "r²SCAN", "program": "dft", "known_error": "Its classing of a given order agreed with a second analysis for all 137 antiferromagnets in our tests, so it is as sure as the calculated order and structure."}, "notes": ["These values belong to the calculated collinear order, which may well not be the real one, and another order would have others.", "The remaining notes are on the crystal's structure and ground state.", "r²SCAN can give a metal moments that are too large, or that the real one lacks, and can choose the wrong order."], "caution": "The crystal's structure or ground state is in some doubt; see the notes after the results.", "structure": {"cell": {"a": 8.059, "b": 8.511, "c": 10.767}, "sites": [["Sc", "4c", 0.0494, 0.25, 0.0677], ["Sc", "8d", 0.0621, 0.5567, 0.6419], ["Mn", "4c", 0.1411, 0.25, 0.7668], ["Mn", "4c", 0.189, 0.25, 0.5165], ["Ga", "4c", 0.2246, 0.25, 0.284], ["Ga", "4c", 0.4003, 0.25, 0.9197], ["Ga", "8d", 0.114, 0.5827, 0.1502], ["Ga", "8d", 0.2043, 0.005, 0.9147]], "relaxed_in": "r²SCAN", "starting_structure": "a measured one from the Crystallography Open Database"}, "values": {"is_altermagnet": false, "largest_spin_moment_within_a_sphere_μB": 3.52, "best_other_order_less_best_altermagnet_meV_per_magnetic_atom": -17}, "ground_state": {"method": "r²SCAN", "program": "dft", "energy_above_hull_meV_per_atom": 4, "magnetic_order": "antiferromagnetic", "kind_of_order_is_decided_in_this_method": false}, "notes_on_the_results": {"notes": ["In the calculated order, spins are parallel out to 4.99 Å, and opposed in half of the Mn1–Mn2 pairs at 5.22 Å and in half of the Mn2–Mn2 pairs at 5.25 Å. An element's sites are numbered as they come in the structure. The real crystal's pattern can be another.", "It isn't an altermagnet, since a translation takes one spin's atoms to the other's, which makes the two spins' bands the same at every k-point. Of the orders that were searched, the best altermagnet lies 17 meV per Mn higher. That compares the best order of each sort on the structure and k-points of the search's rougher runs, and so leaves out what each gains by relaxing.", "The remaining notes are on the crystal's structure and ground state.", "The magnetic order is undecided, since the lowest states are too close to rank with confidence.", "In its magnetic order, a distortion shifts atoms by up to 0.02 Å, which is averaged out in the structure that is given."]}}